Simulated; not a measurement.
{"material": "amorphous Ta₀.₉Sr₀.₁O₁.₇₁N₀.₄₃ on InP", "family": "amorphous insulators on silicon, germanium and other cubic channels", "design": {"channel": "InP", "host": "Ta", "guest": "Sr", "share": 0.1, "nitrogen": 0.2}, "what": "one periodic stack of amorphous Ta₀.₉Sr₀.₁O₁.₇₁N₀.₄₃ and InP(001), with two interfaces", "formula": "In48Sr4Ta39N21O82P40", "method": "A stack is periodic, with two abrupt interfaces on InP(001), and has no native oxide, interlayer, hydrogen or fixed charge. Both of the channel's faces end in In. The insulator has just enough extra anions to take the electrons of the faces' cut bonds. The insulator was melted and quenched between the faces by the learned potential PET-MAD, with every mass set to 25 u, under restraints that keep the channel whole, its back bonds free of anions, the anions apart and the film unpolarised. Then r²SCAN relaxed it for up to about eight steps at one k-point, with the channel's inner planes held, and lined up the two sides by the potentials at their atoms. The insulator's edges are medians over 6 cells of the glass alone, which PET-MAD quenched and r²SCAN relaxed. They are from PBE0 with 1/ε∞ of exact exchange, in one snapshot of PET-MAD's zero-point and 300 K vibrations. The channel's edges are HSE06's at r²SCAN's lattice, with the valence edge raised as spin–orbit coupling raises r²SCAN's. The code is our DFT code, but for the channel's lattice and spin–orbit shift and the glass's ε∞, which are VASP's.", "check_against_measurements": {"summary": "This method failed its check, against internal photoemission from one group on 12 channels and photoemission from seven groups on silicon. Between channels, a change in the insulator's conduction edge over the channel's valence edge was 0.68 eV off (root mean square), where 0.5 was allowed and predicting no change gives 0.70. A change of insulator was 0.69 eV off for electrons, against 0.64, and 0.87 for holes, against 0.92. Without silica, both were about twice as far off as predicting no change. Against internal photoemission, the conduction edges of insulators other than silica lay 0.5 eV too low on silicon, on average, and 0.5 eV too high on germanium. Barriers for holes were 0.7 eV too high on average, and Al₂O₃'s and HfO₂'s on silicon 0.9 to 2.3 eV too high. Nine of the alloy channels weren't compared, SiGe among them. The channel's gap, which the barrier for electrons subtracts, is unchecked, as are the density, the permittivity and the bonds.", "properties": {}}, "caveats": ["The potential feels no long-range field, and it sets where the ions near the interface end up, and so the interface's dipole. Melting eight pairs again in r²SCAN moved their mean barriers by up to 0.7 eV, and the standard errors leave that out.", "A stack has a gap if r²SCAN gives it over 0.3 eV at its one k-point. The others are averaged in, and the mean is unsound if they are the majority.", "By our own rule, a cell is partly crystallised if its cations' strongest Bragg peak is over half a perfect crystal's. Glassy ones have 0.15 to 0.4 of it, and some lie between.", "The hybrid's gaps of these glasses can miss those of real films by about 2 eV either way. Silica's is 9.9 eV against a measured 8.9 (Afanas'ev and Stesmans, 2000)."], "this_stack": {"electron_barrier_ev": 1.122, "hole_barrier_ev": 1.903, "r2scan_gap_at_one_k_point_ev": 1.611}, "mean_of_all_stacks": {"electron_barrier_ev": 1.548, "hole_barrier_ev": 1.48, "percent_with_a_gap": 100.0}, "partly_crystallised": false, "strongest_bragg_peak_of_the_cations": 0.221, "mean_atom_of_the_channel_faces": {"bonds_to_insulator_anions": 2.5, "bonds_to_insulator_cations": 0.062, "bonds_along_the_face": 0.0, "share_with_under_four_bonds": 0.062}, "largest_force_left_ev_angstrom": 0.368, "quench_ps": 13.8, "structure_from_learned_potential": {"lattice_angstrom": [[11.81, 0.0, 0.0], [0.0, 11.81, 0.0], [0.0, 0.0, 33.893]], "sites_fractional": [["In", 0.0131, 0.9957, 0.4425], ["In", 0.2208, 0.2877, 0.4475], ["In", 0.9753, 0.4371, 0.4524], ["In", 0.2509, 0.8252, 0.4419], ["In", 0.5127, 0.0143, 0.4262], ["In", 0.7491, 0.2545, 0.4269], ["In", 0.5168, 0.5332, 0.4423], ["In", 0.7642, 0.7642, 0.43], ["P", 0.1225, 0.3942, 0.3928], ["P", 0.3651, 0.1397, 0.3949], ["P", 0.1171, 0.8815, 0.3873], ["P", 0.3752, 0.6442, 0.3978], ["P", 0.6154, 0.3845, 0.3913], ["P", 0.8922, 0.1284, 0.3935], ["P", 0.6344, 0.8814, 0.3865], ["P", 0.8845, 0.6114, 0.3993], ["In", 0.0097, 0.2579, 0.3489], ["In", 0.2543, 0.0061, 0.3483], ["In", 0.9962, 0.7403, 0.3499], ["In", 0.2593, 0.5124, 0.351], ["In", 0.4967, 0.2505, 0.3484], ["In", 0.7635, 0.0115, 0.3474], ["In", 0.4995, 0.7488, 0.3486], ["In", 0.753, 0.5037, 0.3499], ["P", 0.125, 0.125, 0.3049], ["P", 0.375, 0.375, 0.3049], ["P", 0.125, 0.625, 0.3049], ["P", 0.375, 0.875, 0.3049], ["P", 0.625, 0.125, 0.3049], ["P", 0.875, 0.375, 0.3049], ["P", 0.625, 0.625, 0.3049], ["P", 0.875, 0.875, 0.3049], ["In", 0.0, 0.0, 0.2613], ["In", 0.25, 0.25, 0.2613], ["In", 0.0, 0.5, 0.2613], ["In", 0.25, 0.75, 0.2613], ["In", 0.5, 0.0, 0.2613], ["In", 0.75, 0.25, 0.2613], ["In", 0.5, 0.5, 0.2613], ["In", 0.75, 0.75, 0.2613], ["P", 0.125, 0.375, 0.2178], ["P", 0.375, 0.125, 0.2178], ["P", 0.125, 0.875, 0.2178], ["P", 0.375, 0.625, 0.2178], ["P", 0.625, 0.375, 0.2178], ["P", 0.875, 0.125, 0.2178], ["P", 0.625, 0.875, 0.2178], ["P", 0.875, 0.625, 0.2178], ["In", 0.0, 0.25, 0.1742], ["In", 0.25, 0.0, 0.1742], ["In", 0.0, 0.75, 0.1742], ["In", 0.25, 0.5, 0.1742], ["In", 0.5, 0.25, 0.1742], ["In", 0.75, 0.0, 0.1742], ["In", 0.5, 0.75, 0.1742], ["In", 0.75, 0.5, 0.1742], ["P", 0.125, 0.125, 0.1307], ["P", 0.375, 0.375, 0.1307], ["P", 0.125, 0.625, 0.1307], ["P", 0.375, 0.875, 0.1307], ["P", 0.625, 0.125, 0.1307], ["P", 0.875, 0.375, 0.1307], ["P", 0.625, 0.625, 0.1307], ["P", 0.875, 0.875, 0.1307], ["In", 0.9978, 0.0049, 0.0862], ["In", 0.2508, 0.2493, 0.0863], ["In", 0.9989, 0.4984, 0.0878], ["In", 0.2583, 0.7442, 0.0873], ["In", 0.5014, 0.9988, 0.0876], ["In", 0.7517, 0.2493, 0.0878], ["In", 0.4983, 0.5023, 0.0857], ["In", 0.7453, 0.7547, 0.0874], ["P", 0.1309, 0.3818, 0.0445], ["P", 0.386, 0.1272, 0.0427], ["P", 0.1383, 0.8784, 0.0451], ["P", 0.3784, 0.628, 0.0389], ["P", 0.6289, 0.3781, 0.0445], ["P", 0.8698, 0.1253, 0.0437], ["P", 0.6177, 0.8729, 0.0421], ["P", 0.8652, 0.6242, 0.0455], ["In", 0.9815, 0.281, 0.0043], ["In", 0.2753, 0.9916, 0.9993], ["In", 0.0324, 0.7197, 0.0149], ["In", 0.2548, 0.5022, 0.9929], ["In", 0.5406, 0.2255, 0.0], ["In", 0.7372, 0.9892, 0.9948], ["In", 0.5062, 0.7515, 0.9896], ["In", 0.7475, 0.5002, 0.9953], ["Ta", 0.9473, 0.1227, 0.7917], ["N", 0.2948, 0.4329, 0.487], ["O", 0.3832, 0.5248, 0.9479], ["O", 0.3396, 0.9809, 0.5493], ["O", 0.9557, 0.2331, 0.6742], ["Ta", 0.9488, 0.5069, 0.556], ["O", 0.7175, 0.1979, 0.8844], ["O", 0.4529, 0.5309, 0.6887], ["Ta", 0.1691, 0.6731, 0.6066], ["O", 0.3814, 0.7169, 0.7575], ["Ta", 0.1595, 0.9192, 0.8298], ["O", 0.5309, 0.4831, 0.8844], ["Ta", 0.5308, 0.4666, 0.9385], ["O", 0.6908, 0.4457, 0.6965], ["O", 0.7834, 0.2634, 0.6273], ["O", 0.6697, 0.8906, 0.6765], ["O", 0.1654, 0.2181, 0.8982], ["O", 0.8796, 0.0876, 0.7391], ["O", 0.4294, 0.8769, 0.4631], ["O", 0.4797, 0.9446, 0.6261], ["Ta", 0.035, 0.6224, 0.8388], ["Ta", 0.7619, 0.3077, 0.84], ["Sr", 0.7453, 0.2521, 0.7122], ["Ta", 0.5237, 0.7539, 0.7807], ["O", 0.5968, 0.7539, 0.7295], ["O", 0.1895, 0.6892, 0.4741], ["O", 0.6823, 0.839, 0.9554], ["N", 0.4137, 0.3204, 0.5618], ["O", 0.5166, 0.8114, 0.5499], ["O", 0.036, 0.6249, 0.894], ["O", 0.8222, 0.8126, 0.8899], ["O", 0.5379, 0.8958, 0.797], ["O", 0.9135, 0.4351, 0.9781], ["N", 0.2168, 0.5714, 0.6455], ["O", 0.8752, 0.3462, 0.8779], ["Ta", 0.4103, 0.8797, 0.5823], ["O", 0.3744, 0.8798, 0.9614], ["O", 0.8197, 0.2352, 0.796], ["Ta", 0.6152, 0.0171, 0.6491], ["O", 0.5723, 0.3086, 0.7442], ["O", 0.6563, 0.8857, 0.4919], ["O", 0.3066, 0.7781, 0.5996], ["N", 0.1766, 0.9754, 0.473], ["N", 0.0961, 0.7908, 0.637], ["N", 0.2187, 0.854, 0.7865], ["O", 0.3409, 0.0959, 0.9477], ["Ta", 0.5067, 0.319, 0.7914], ["O", 0.0351, 0.8016, 0.8453], ["N", 0.3437, 0.1909, 0.4873], ["O", 0.1745, 0.1307, 0.6858], ["O", 0.7537, 0.0339, 0.6223], ["Ta", 0.8082, 0.5522, 0.7761], ["O", 0.9898, 0.3475, 0.5562], ["O", 0.9089, 0.0904, 0.494], ["N", 0.81, 0.3663, 0.4724], ["O", 0.8997, 0.9518, 0.9706], ["O", 0.8576, 0.9015, 0.4591], ["Ta", 0.0198, 0.125, 0.7092], ["O", 0.1251, 0.0573, 0.9722], ["O", 0.0267, 0.6223, 0.5825], ["O", 0.6257, 0.6803, 0.4617], ["N", 0.9183, 0.1993, 0.9497], ["Ta", 0.4099, 0.3334, 0.506], ["N", 0.0623, 0.186, 0.7598], ["N", 0.1339, 0.1343, 0.5388], ["O", 0.6565, 0.6491, 0.6525], ["O", 0.872, 0.7811, 0.6797], ["O", 0.7324, 0.0476, 0.542], ["Ta", 0.5993, 0.5687, 0.8383], ["Ta", 0.2876, 0.2032, 0.8405], ["Sr", 0.1103, 0.3989, 0.7647], ["O", 0.3449, 0.1624, 0.6256], ["O", 0.0205, 0.462, 0.8385], ["Sr", 0.5945, 0.0401, 0.8448], ["O", 0.2004, 0.3562, 0.6958], ["N", 0.1058, 0.5999, 0.9766], ["O", 0.0688, 0.4142, 0.9166], ["Ta", 0.2519, 0.068, 0.5105], ["O", 0.9023, 0.445, 0.7573], ["N", 0.1761, 0.6208, 0.8109], ["Ta", 0.2755, 0.5919, 0.5039], ["Ta", 0.2224, 0.7034, 0.7641], ["N", 0.0588, 0.2844, 0.4762], ["O", 0.4775, 0.6765, 0.8312], ["O", 0.1107, 0.273, 0.62], ["O", 0.4806, 0.4696, 0.8095], ["O", 0.2014, 0.074, 0.8264], ["O", 0.2413, 0.5508, 0.7325], ["N", 0.5555, 0.4115, 0.4904], ["O", 0.6675, 0.102, 0.457], ["O", 0.005, 0.977, 0.8092], ["Ta", 0.3728, 0.9633, 0.9088], ["Ta", 0.7422, 0.1567, 0.5846], ["O", 0.5778, 0.1547, 0.6051], ["O", 0.6732, 0.6523, 0.8788], ["Ta", 0.5236, 0.7755, 0.4923], ["Ta", 0.9417, 0.2933, 0.617], ["Ta", 0.7161, 0.7425, 0.6929], ["O", 0.1773, 0.3296, 0.8326], ["O", 0.4618, 0.311, 0.9511], ["Ta", 0.3093, 0.2491, 0.9294], ["N", 0.7229, 0.4583, 0.8194], ["O", 0.9215, 0.4458, 0.6154], ["Ta", 0.0276, 0.813, 0.6846], ["Ta", 0.7556, 0.2419, 0.9364], ["O", 0.9903, 0.192, 0.8419], ["O", 0.1022, 0.7332, 0.7257], ["O", 0.6601, 0.6562, 0.7939], ["O", 0.6028, 0.1211, 0.6865], ["Ta", 0.0489, 0.3191, 0.87], ["N", 0.6719, 0.1395, 0.9692], ["O", 0.2588, 0.8945, 0.8766], ["O", 0.9913, 0.9966, 0.8923], ["N", 0.683, 0.3847, 0.9487], ["O", 0.0318, 0.9658, 0.6981], ["Ta", 0.2291, 0.2435, 0.6534], ["O", 0.9032, 0.6455, 0.8064], ["N", 0.6111, 0.613, 0.9596], ["O", 0.7869, 0.6403, 0.7299], ["O", 0.906, 0.1717, 0.5764], ["O", 0.7892, 0.5149, 0.5437], ["O", 0.2351, 0.6105, 0.5563], ["N", 0.3722, 0.2331, 0.7956], ["O", 0.5693, 0.3962, 0.6239], ["Ta", 0.7276, 0.7131, 0.9275], ["Ta", 0.9049, 0.907, 0.8576], ["O", 0.8001, 0.9968, 0.8332], ["Ta", 0.708, 0.4016, 0.5127], ["O", 0.382, 0.1013, 0.8746], ["Ta", 0.4607, 0.2738, 0.6102], ["Ta", 0.2911, 0.4906, 0.6841], ["Ta", 0.9907, 0.0549, 0.9454], ["O", 0.0037, 0.5279, 0.5059], ["O", 0.7015, 0.2786, 0.5471], ["Ta", 0.9982, 0.5378, 0.9424], ["Ta", 0.5912, 0.5032, 0.6636], ["Sr", 0.3266, 0.5174, 0.8584], ["O", 0.3514, 0.322, 0.881], ["O", 0.6048, 0.2487, 0.8277], ["O", 0.2394, 0.3345, 0.9664], ["N", 0.4251, 0.65, 0.4982], ["O", 0.8574, 0.6356, 0.9464], ["O", 0.509, 0.9175, 0.894], ["Ta", 0.0049, 0.2072, 0.5206], ["O", 0.3592, 0.3587, 0.649], ["Ta", 0.7596, 0.0074, 0.4888]]}, "structure_after_r2scan": {"lattice_angstrom": [[11.81, 0.0, 0.0], [0.0, 11.81, 0.0], [0.0, 0.0, 33.893]], "sites_fractional": [["In", 0.0175, 0.9863, 0.4429], ["In", 0.2374, 0.2666, 0.4478], ["In", 0.9883, 0.4072, 0.4543], ["In", 0.254, 0.81, 0.4406], ["In", 0.5124, 0.0056, 0.4288], ["In", 0.7477, 0.2453, 0.4264], ["In", 0.5194, 0.5216, 0.4435], ["In", 0.7632, 0.7569, 0.4288], ["P", 0.1286, 0.3834, 0.3949], ["P", 0.3667, 0.1329, 0.3963], ["P", 0.1176, 0.8742, 0.3875], ["P", 0.3777, 0.6383, 0.3982], ["P", 0.6163, 0.3801, 0.3914], ["P", 0.8946, 0.1227, 0.3938], ["P", 0.6327, 0.8784, 0.3867], ["P", 0.8862, 0.6068, 0.3988], ["In", 0.0086, 0.2563, 0.3493], ["In", 0.2509, 0.0026, 0.3488], ["In", 0.9922, 0.7374, 0.3496], ["In", 0.2568, 0.5114, 0.3516], ["In", 0.4949, 0.2484, 0.3488], ["In", 0.7622, 0.0095, 0.3477], ["In", 0.498, 0.7463, 0.3485], ["In", 0.7532, 0.5036, 0.3501], ["P", 0.125, 0.125, 0.3049], ["P", 0.375, 0.375, 0.3049], ["P", 0.125, 0.625, 0.3049], ["P", 0.375, 0.875, 0.3049], ["P", 0.625, 0.125, 0.3049], ["P", 0.875, 0.375, 0.3049], ["P", 0.625, 0.625, 0.3049], ["P", 0.875, 0.875, 0.3049], ["In", 0.0, 0.0, 0.2613], ["In", 0.25, 0.25, 0.2613], ["In", 0.0, 0.5, 0.2613], ["In", 0.25, 0.75, 0.2613], ["In", 0.5, 0.0, 0.2613], ["In", 0.75, 0.25, 0.2613], ["In", 0.5, 0.5, 0.2613], ["In", 0.75, 0.75, 0.2613], ["P", 0.125, 0.375, 0.2178], ["P", 0.375, 0.125, 0.2178], ["P", 0.125, 0.875, 0.2178], ["P", 0.375, 0.625, 0.2178], ["P", 0.625, 0.375, 0.2178], ["P", 0.875, 0.125, 0.2178], ["P", 0.625, 0.875, 0.2178], ["P", 0.875, 0.625, 0.2178], ["In", 0.0, 0.25, 0.1742], ["In", 0.25, 0.0, 0.1742], ["In", 0.0, 0.75, 0.1742], ["In", 0.25, 0.5, 0.1742], ["In", 0.5, 0.25, 0.1742], ["In", 0.75, 0.0, 0.1742], ["In", 0.5, 0.75, 0.1742], ["In", 0.75, 0.5, 0.1742], ["P", 0.125, 0.125, 0.1307], ["P", 0.375, 0.375, 0.1307], ["P", 0.125, 0.625, 0.1307], ["P", 0.375, 0.875, 0.1307], ["P", 0.625, 0.125, 0.1307], ["P", 0.875, 0.375, 0.1307], ["P", 0.625, 0.625, 0.1307], ["P", 0.875, 0.875, 0.1307], ["In", 0.9966, 0.0047, 0.0856], ["In", 0.2507, 0.2487, 0.0857], ["In", 0.9982, 0.4983, 0.0868], ["In", 0.2558, 0.7456, 0.0871], ["In", 0.5007, 0.9982, 0.0866], ["In", 0.7509, 0.2492, 0.0873], ["In", 0.4969, 0.502, 0.0856], ["In", 0.7452, 0.7549, 0.0869], ["P", 0.1221, 0.3721, 0.0427], ["P", 0.3832, 0.1243, 0.0407], ["P", 0.1341, 0.8757, 0.0433], ["P", 0.3709, 0.623, 0.039], ["P", 0.6234, 0.3733, 0.043], ["P", 0.8639, 0.121, 0.042], ["P", 0.6147, 0.8692, 0.0401], ["P", 0.8611, 0.6221, 0.044], ["In", 0.9711, 0.2722, 0.0002], ["In", 0.2708, 0.9869, 0.9972], ["In", 0.0258, 0.7192, 0.0117], ["In", 0.244, 0.4934, 0.9939], ["In", 0.5391, 0.2189, 0.9973], ["In", 0.7333, 0.9877, 0.9924], ["In", 0.5008, 0.7396, 0.9904], ["In", 0.7394, 0.4956, 0.9943], ["Ta", 0.9409, 0.1061, 0.7905], ["N", 0.3037, 0.415, 0.4901], ["O", 0.3793, 0.5158, 0.9515], ["O", 0.3405, 0.9545, 0.55], ["O", 0.9558, 0.2149, 0.674], ["Ta", 0.9544, 0.4895, 0.5558], ["O", 0.673, 0.2043, 0.8783], ["O", 0.4323, 0.5314, 0.6903], ["Ta", 0.1696, 0.6602, 0.6062], ["O", 0.3664, 0.6952, 0.755], ["Ta", 0.1522, 0.9013, 0.8293], ["O", 0.5118, 0.4756, 0.8833], ["Ta", 0.5221, 0.4612, 0.9375], ["O", 0.6912, 0.4503, 0.7285], ["O", 0.7897, 0.2498, 0.6268], ["O", 0.6679, 0.861, 0.6734], ["O", 0.1589, 0.2047, 0.8963], ["O", 0.8732, 0.0722, 0.7375], ["O", 0.4344, 0.8637, 0.464], ["O", 0.4883, 0.9328, 0.6248], ["Ta", 0.0138, 0.6056, 0.8366], ["Ta", 0.7455, 0.2909, 0.8351], ["Sr", 0.7573, 0.2368, 0.7131], ["Ta", 0.5096, 0.7338, 0.7772], ["O", 0.5857, 0.7299, 0.7269], ["O", 0.1934, 0.6698, 0.4719], ["O", 0.681, 0.8342, 0.9525], ["N", 0.4388, 0.3189, 0.568], ["O", 0.52, 0.7903, 0.5505], ["O", 0.0206, 0.6102, 0.8919], ["O", 0.8094, 0.8009, 0.8852], ["O", 0.5253, 0.8761, 0.7933], ["O", 0.9043, 0.4297, 0.9776], ["N", 0.2009, 0.5522, 0.6449], ["O", 0.8571, 0.3143, 0.8756], ["Ta", 0.4148, 0.8578, 0.5841], ["O", 0.3696, 0.8713, 0.9594], ["O", 0.8227, 0.2274, 0.7924], ["Ta", 0.6225, 0.9974, 0.651], ["O", 0.5102, 0.3357, 0.7266], ["O", 0.6588, 0.8733, 0.4913], ["O", 0.3136, 0.7572, 0.6041], ["N", 0.1852, 0.9656, 0.4726], ["N", 0.0942, 0.7787, 0.634], ["N", 0.2108, 0.8364, 0.7857], ["O", 0.3385, 0.0859, 0.9445], ["Ta", 0.4885, 0.3076, 0.7814], ["O", 0.0247, 0.7856, 0.8432], ["N", 0.3566, 0.1752, 0.4934], ["O", 0.1726, 0.1054, 0.6851], ["O", 0.7584, 0.0162, 0.6233], ["Ta", 0.7904, 0.5273, 0.7709], ["O", 0.9929, 0.3267, 0.5557], ["O", 0.9149, 0.0734, 0.4948], ["N", 0.8166, 0.3496, 0.4725], ["O", 0.8957, 0.9478, 0.9684], ["O", 0.8589, 0.8913, 0.4578], ["Ta", 0.0171, 0.1023, 0.7079], ["O", 0.1207, 0.0518, 0.9691], ["O", 0.0293, 0.6098, 0.58], ["O", 0.6291, 0.6685, 0.4616], ["N", 0.9094, 0.191, 0.9445], ["Ta", 0.4195, 0.32, 0.5116], ["N", 0.0591, 0.1639, 0.7582], ["N", 0.1393, 0.1109, 0.5425], ["O", 0.6531, 0.5871, 0.6656], ["O", 0.864, 0.747, 0.6695], ["O", 0.7352, 0.032, 0.5426], ["Ta", 0.5881, 0.5562, 0.8381], ["Ta", 0.2777, 0.1874, 0.8389], ["Sr", 0.1037, 0.3824, 0.7655], ["O", 0.3532, 0.149, 0.6279], ["O", 0.006, 0.4427, 0.8393], ["Sr", 0.5813, 0.0259, 0.8391], ["O", 0.1932, 0.3349, 0.6961], ["N", 0.0998, 0.595, 0.974], ["O", 0.0508, 0.3997, 0.9163], ["Ta", 0.258, 0.0499, 0.5128], ["O", 0.9044, 0.4345, 0.757], ["N", 0.1545, 0.6011, 0.807], ["Ta", 0.2778, 0.5763, 0.5036], ["Ta", 0.2062, 0.6875, 0.762], ["N", 0.0752, 0.2545, 0.4768], ["O", 0.461, 0.6545, 0.828], ["O", 0.1153, 0.2511, 0.6196], ["O", 0.4716, 0.4441, 0.8077], ["O", 0.1931, 0.0575, 0.8246], ["O", 0.2249, 0.5315, 0.732], ["N", 0.5617, 0.3936, 0.4907], ["O", 0.6704, 0.091, 0.4577], ["O", 0.9986, 0.959, 0.8072], ["Ta", 0.3687, 0.9502, 0.907], ["Ta", 0.7453, 0.1394, 0.5854], ["O", 0.5853, 0.1417, 0.6081], ["O", 0.661, 0.6412, 0.8772], ["Ta", 0.5274, 0.7616, 0.4931], ["Ta", 0.948, 0.2753, 0.616], ["Ta", 0.7126, 0.7123, 0.6925], ["O", 0.1685, 0.3165, 0.8324], ["O", 0.4565, 0.3027, 0.9486], ["Ta", 0.3047, 0.2399, 0.928], ["N", 0.7087, 0.4416, 0.8185], ["O", 0.932, 0.4291, 0.6141], ["Ta", 0.0136, 0.7913, 0.6803], ["Ta", 0.7454, 0.2406, 0.9291], ["O", 0.9873, 0.1763, 0.8396], ["O", 0.0908, 0.7186, 0.7226], ["O", 0.6436, 0.6355, 0.7914], ["O", 0.6165, 0.0982, 0.6904], ["Ta", 0.0382, 0.3034, 0.8698], ["N", 0.6692, 0.1372, 0.9637], ["O", 0.2523, 0.8809, 0.8756], ["O", 0.983, 0.9806, 0.89], ["N", 0.6777, 0.3796, 0.9452], ["O", 0.0133, 0.9443, 0.6942], ["Ta", 0.2292, 0.2232, 0.655], ["O", 0.879, 0.6218, 0.808], ["N", 0.6043, 0.607, 0.9585], ["O", 0.7988, 0.6532, 0.7342], ["O", 0.9102, 0.1515, 0.5772], ["O", 0.7971, 0.501, 0.5415], ["O", 0.2406, 0.6021, 0.5557], ["N", 0.3569, 0.2254, 0.7922], ["O", 0.5795, 0.3558, 0.6482], ["Ta", 0.721, 0.7075, 0.9254], ["Ta", 0.8969, 0.8957, 0.8542], ["O", 0.7972, 0.9953, 0.8301], ["Ta", 0.7146, 0.3845, 0.5129], ["O", 0.3758, 0.0862, 0.8702], ["Ta", 0.469, 0.2605, 0.617], ["Ta", 0.2781, 0.4743, 0.6838], ["Ta", 0.9864, 0.048, 0.9422], ["O", 0.0176, 0.5022, 0.5064], ["O", 0.7085, 0.2608, 0.547], ["Ta", 0.9891, 0.5303, 0.9415], ["Ta", 0.5718, 0.4575, 0.6898], ["Sr", 0.3094, 0.4979, 0.852], ["O", 0.3439, 0.3064, 0.8786], ["O", 0.6043, 0.2225, 0.8048], ["O", 0.2323, 0.3277, 0.9634], ["N", 0.4267, 0.6348, 0.496], ["O", 0.8495, 0.6299, 0.9449], ["O", 0.5045, 0.9063, 0.891], ["Ta", 0.0145, 0.1851, 0.5219], ["O", 0.3536, 0.3465, 0.6504], ["Ta", 0.7623, 0.9948, 0.4889]]}, "definitions": "The barrier for holes is the channel's valence edge less the insulator's, and that for electrons is the insulator's conduction edge less the channel's. By our own rule, the glass's valence edge passes over one filled level for every 20 anions, which in oxides usually puts it 0.2 to 0.7 eV under the highest, and with nitrogen can put it further. Its conduction edge passes over up to as many empty levels that are spread over fewer than ten atoms.", "run_times": ["r²SCAN and HSE06 on the channel's crystal in our DFT code (8 atoms): 28 s on 16 vCPUs (AMD EPYC).", "melt, quench and vibrations of the glass with PET-MAD, 6 runs (94 atoms): 1,046 to 1,447 s each on 4 vCPUs (Intel Xeon).", "r²SCAN relaxation of the glass in our DFT code, 6 runs (94 atoms): 222 to 1,419 s each on 16 vCPUs (Intel Xeon).", "levels of the glass in our DFT code, once with HSE06 and twice with dielectric-dependent PBE0, 6 runs (94 atoms): 174 to 689 s each on 16 vCPUs (AMD EPYC, Intel Xeon).", "melt and quench of the insulator on the channel with PET-MAD, 10 runs (234 atoms): 717 to 6,913 s each on 16 vCPUs (AMD EPYC, Intel Xeon).", "r²SCAN relaxation of the stack in our DFT code, 10 runs (234 atoms): 227 to 833 s each on 16 vCPUs (AMD EPYC, Intel Xeon)."]}